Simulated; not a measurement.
{"formula": "BaCuRuO5", "space_group": "P-1", "property": "dielectric response", "method": {"name": "PBEsol+U (U = 7 eV on Cu and 3.5 eV on Ru) perturbation theory, at 0 K", "program": "dft", "known_error": "In our tests of PBEsol on magnetic insulators, nearly all with a U, the electronic permittivity was typically 17% above the measured one (17 crystals, whose mean errors ran from 5 to 40%), and the static one typically 15% off, mostly too high, and at worst by about 43% (19, many measured at room temperature), but no tested crystal had a moment on a 4d or 5d metal."}, "notes": ["HSE06, or a U, can also open a gap in a crystal that is really a metal, and an insulator's response then doesn't apply to it.", "The remaining notes are on the crystal's structure and ground state.", "r²SCAN binds monovalent Cu in oxides too weakly against divalent Cu and the metal, by about 0.1 eV for each Cu atom in our test against measurement. So it makes Cu₂O unstable against CuO and Cu, though the real one is stable.", "Without a U, r²SCAN can turn an insulating oxide or halide with moments into a metal.", "r²SCAN can give a metal moments that are too large, or that the real one lacks, and can choose the wrong order."], "caution": "Some of these results are doubtful; see the notes after them.", "structure": {"cell": {"a": 5.598, "b": 5.964, "c": 7.275, "alpha": 110.93, "beta": 97.42, "gamma": 108.38}, "sites": [["Ba", "2i", 0.3599, 0.6921, 0.1797], ["Cu", "2i", 0.2852, 0.6562, 0.6717], ["Ru", "1a", 0, 0, 0], ["Ru", "1b", 0, 0, 0.5], ["O", "2i", 0.0378, 0.1503, 0.7969], ["O", "2i", 0.0654, 0.7047, 0.8458], ["O", "2i", 0.2593, 0.8673, 0.5443], ["O", "2i", 0.2628, 0.3159, 0.5509], ["O", "2i", 0.3631, 0.1903, 0.119]], "relaxed_in": "r²SCAN", "starting_structure": "a calculated one from the Alexandria database"}, "values": {"static_permittivity": null, "electronic_permittivity": null, "ionic_permittivity": null, "refractive_index": null, "principal_refractive_indices": null, "birefringence": null, "reflectance_below_the_gap": null, "electronic_polarisability_Å3_per_formula_unit": null, "static_permittivity_tensor": null, "electronic_permittivity_tensor": null, "born_charges_e": null, "infrared_active_frequencies_cm-1": null, "permittivity_that_each_adds": null, "other_optical_frequencies_cm-1": null, "highest_polar_longitudinal_frequency_cm-1": null}, "ground_state": {"method": "r²SCAN", "program": "dft", "energy_above_hull_meV_per_atom": 98, "magnetic_order": "ferrimagnetic"}, "notes_on_the_results": {"notes": ["No permittivity is given. In r²SCAN the gap is under 0.3 eV, so the crystal was relaxed again in PBEsol+U, with a U of 7 eV on Cu and 3.5 eV on Ru. These results are for that crystal, and the structure that is given is the one from which it began. The new cell is 0.7% smaller, and its gap on the k-mesh is 0.06 eV. In PBEsol+U the crystal has no gap, so it screens a steady field completely.", "The crystal has no gap in r²SCAN, and a separate run found one of 0.96 eV in HSE06.", "The remaining notes are on the crystal's structure and ground state.", "The crystal's relaxation began in space group C2/c with 16 atoms in the primitive cell, and didn't keep that symmetry.", "The ground state leaves out spin–orbit coupling, which is strong on Ru, and can change or remove the moments, and with them the order and any gap."]}, "run_times": {"this_property": ["PBEsol+U single point, 9 runs (spin-polarised): from 18 s (32 atoms, 24 k-points) to 2.8 min (32 atoms, 240 k-points) on 16 vCPUs, summing to 7.9 min.", "PBEsol+U search for the lowest filling of the orbitals (32 atoms, 8 k-points, spin-polarised, light settings): 2.1 min on 4 vCPUs (Intel Xeon).", "PBEsol+U relaxation, 2 runs (32 atoms, spin-polarised): 59 s (105 k-points, 2 steps) and 2.6 min (60 k-points, 9 steps) on 16 vCPUs (Intel Xeon).", "PBEsol+U single point with band energies, 4 runs (16 atoms, 432 k-points, spin-polarised): from 34 s (bands at 38 k-points) to 92 s (bands at 30 k-points) on 16 vCPUs (Intel Xeon), summing to 4.0 min.", "Together these used 4.3 vCPU-hours."]}}